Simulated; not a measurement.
{"formula": "SrAg5", "space_group": "P6/mmm", "property": "pair of antisites", "of": {"defect": "Ag and Sr on each other's sites", "charge": 0}, "method": {"name": "r²SCAN supercell, relaxed in a fixed cell", "program": "dft", "known_error": "It wasn't checked against measurement; in our tests larger cells changed it by up to 0.52 eV, and may change it by more where the two atoms aren't neighbours or leave their sites."}, "notes": ["Two nearby atoms of unlike elements, from among Ag and Sr, were exchanged in a supercell of 54 atoms that repeats every 9.9 Å, and all atoms were relaxed in the fixed cell.", "An element's sites are numbered in the order in which the structure lists them."], "values": {"energy_to_exchange_two_nearby_atoms_eV": 2.21}, "structure": {"cell": {"a": 5.705, "c": 4.603}, "sites": [["Sr", "1a", 0, 0, 0], ["Ag", "2c", "1/3", "2/3", 0], ["Ag", "3g", 0.5, 0, 0.5]], "relaxed_in": "r²SCAN", "starting_structure": "a measured one from the Crystallography Open Database"}, "ground_state": {"method": "r²SCAN", "program": "dft", "energy_above_hull_meV_per_atom": 0, "magnetic_order": "none"}, "notes_on_the_results": {"notes": ["The cheapest pair that stays exchanged is Ag1–Sr (3.29 Å), whose exchange takes 2.21 eV.", "The mean distance to the atoms that were nearest to each site goes from 2.83 to 3.28 Å with Sr on Ag1's site (6 Ag, which end at 3.03 to 3.80 Å) and from 3.54 to 3.64 Å with Ag on Sr's site (1 Sr and 17 Ag, which end at 2.65 to 4.72 Å). Those atoms are each site's nearest before the swap, and needn't be so afterwards. The distances that shorten by 0.4 Å or more, to under 3.6 Å, are 1 Ag–Ag from 3.29 to 2.65 Å, 2 Ag–Ag from 3.29 to 2.82 Å and 4 Ag–Ag from 3.67 to 3.03 Å. In all, 1 Ag and 1 Sr move by 1.1 to 1.4 Å.", "The final run's finer k-points raised the swap's energy by 0.12 eV, which is included. A learned potential (PET-OMat) gave DFT its first guesses, and found no other low minimum by pushing the atoms around this pair, leaving aside any in which it goes back. Also relaxed: Ag2–Sr (5.45 Å), 0.06 eV higher. Ag2–Sr (3.67 Å) doesn't count, since on relaxing one of the two atoms goes back to its own site. But the exchange of Ag2–Sr (3.67 Å) then leaves another defect, with an atom of Ag 2.9 Å from the nearest Ag site. That takes only about 1.3 eV, on the relaxation's k-points and with no further check, so the crystal may disorder more easily than its swap suggests."]}, "run_times": {"this_property": ["The learned potential PET-OMat, relaxations of a supercell with an antisite pair, 2 runs (54 atoms): 37 s (1 defect position) and 63 s (2 defect positions) on 16 vCPUs (AMD EPYC).", "r²SCAN relaxation in a fixed cell, 5 runs (54 atoms, 18 k-points): from 47 s (4 steps) to 3.3 min (14 steps) on 16 vCPUs (AMD EPYC), summing to 6.9 min.", "r²SCAN single point, 8 runs (54 atoms): from 71 s (18 k-points, spin-polarised) to 3.2 min (180 k-points) on 16 vCPUs (AMD EPYC), summing to 15 min.", "r²SCAN single point, 2 runs (6 atoms): 4 s (162 k-points) and 10 s (1,620 k-points) on 4 vCPUs (AMD EPYC 9R45).", "Together these used 6.3 vCPU-hours.", "Its runs, timed or not, include those on the perfect crystal."]}}